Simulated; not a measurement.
{"formula": "C5H6O7U", "space_group": "P2_1", "property": "effective masses", "method": {"name": "r²SCAN+rVV10 without spin–orbit coupling or phonons, as the bare bands' conductivity masses, averaged over each edge's carriers at 300 K", "program": "The DFT code and BoltzTraP2 26.3.1"}, "notes": ["A carrier's mass is the harmonic mean over directions.", "The distance to the next band is the least at one k-point, among the states within 0.1 eV of the edge.", "A density-of-states mass gives the effective density of states at 300 K, and can lie under the conductivity mass where a band isn't parabolic.", "Values are capped at 50 mₑ. A heavier mass is only rough, and the interpolation's noise can make it far too light.", "In reality an actinide's 5f bands are much changed by spin–orbit coupling and by correlation, which are left out, so the figures for any edge that is made of them are only a rough guide.", "Coordinates of k are in the reciprocal axes of the conventional cell.", "The remaining notes are on the crystal's structure and ground state.", "Where empty 5f levels set the gap, that in r²SCAN+rVV10 can be far narrower than a hybrid functional's, and we haven't tested it against measurement.", "With spin–orbit coupling a gap in r²SCAN+rVV10 is usually too narrow, so it needn't be nearer the real one than the gap without."], "caution": "Some of these results are doubtful; see the notes after them.", "values": {"electron_mass_mₑ": "over 50", "electron_masses_by_direction_mₑ": {"along b": "over 50", "at 5° from the normal to the bc plane": "over 50", "at 5° from c": "over 50"}, "electron_mass_within_layers_mₑ": "over 50", "electron_density_of_states_mass_mₑ": 27, "effective_density_of_conduction_states_at_300_K_per_cm3": 3.6e+21, "conduction_bottom_at": "zone-boundary point k = (0.5, 0, −0.5)", "distance_to_the_next_conduction_band_eV": 0.0, "hole_mass_mₑ": 15, "hole_masses_by_direction_mₑ": {"along b": 10, "at 16° from [101]": 14, "along [10−1]": 32}, "hole_mass_within_layers_mₑ": 12, "hole_density_of_states_mass_mₑ": 14, "effective_density_of_valence_states_at_300_K_per_cm3": 1.3e+21, "valence_top_at": "zone-boundary point k = (0.5, 0, 0)", "distance_to_the_next_valence_band_eV": 0.0}, "structure": {"cell": {"a": 8.222, "b": 9.583, "c": 10.515, "beta": 104.55}, "sites": [["U", "2a", 0.2144, 0.0038, 0.1254], ["U", "2a", 0.2382, 0.7545, 0.5891], ["H", "2a", 0.0706, 0.4316, 0.5112], ["H", "2a", 0.0867, 0.3303, 0.0049], ["H", "2a", 0.0126, 0.2632, 0.7307], ["H", "2a", 0.1268, 0.4181, 0.2311], ["H", "2a", 0.1628, 0.3982, 0.754], ["H", "2a", 0.2268, 0.2273, 0.8101], ["H", "2a", 0.3386, 0.5801, 0.9262], ["H", "2a", 0.3011, 0.5318, 0.28], ["H", "2a", 0.377, 0.2715, 0.5014], ["H", "2a", 0.4174, 0.4238, 1.0096], ["H", "2a", 0.4403, 0.2044, 0.6639], ["H", "2a", 0.4596, 0.5865, 0.0913], ["C", "2a", 0.1269, 0.1025, 0.5677], ["C", "2a", 0.1279, 0.6565, 0.0651], ["C", "2a", 0.1427, 0.2872, 0.7323], ["C", "2a", 0.1773, 0.2539, 0.5995], ["C", "2a", 0.2068, 0.5117, 0.0692], ["C", "2a", 0.2446, 0.4515, 0.2092], ["C", "2a", 0.3658, 0.5265, 0.0206], ["C", "2a", 0.3615, 0.2813, 0.6009], ["C", "2a", 0.3606, 0.3258, 0.2278], ["C", "2a", 0.4162, 0.4261, 0.6518], ["O", "2a", 0.0132, 0.1736, 0.016], ["O", "2a", 0.0222, 0.5864, 0.5018], ["O", "2a", 0.0652, 0.3285, 0.4958], ["O", "2a", 0.0837, 0.4301, 0.9791], ["O", "2a", 0.1627, 0.0352, 0.2766], ["O", "2a", 0.209, 0.7272, 0.7483], ["O", "2a", 0.2047, 0.7516, 0.1367], ["O", "2a", 0.2225, 0.0041, 0.6142], ["O", "2a", 0.269, 0.7784, 0.4299], ["O", "2a", 0.2611, 0.9803, 0.9714], ["O", "2a", 0.3308, 0.2291, 0.1439], ["O", "2a", 0.354, 0.5299, 0.5826], ["O", "2a", 0.4822, 0.9381, 0.237], ["O", "2a", 0.4824, 0.3233, 0.3281]], "relaxed_in": "r²SCAN+rVV10", "starting_structure": "a measured one from the Crystallography Open Database"}, "ground_state": {"method": "r²SCAN+rVV10", "program": "dft", "energy_above_hull_meV_per_atom": 131, "magnetic_order": "none"}, "notes_on_the_results": {"notes": ["The conduction band comes within 0.02 eV of its bottom at the zone-boundary point k = (0.5, 0, 0) too.", "Electrons, whose edge lies at the zone-boundary point k = (0.5, 0, −0.5): 69 mₑ along b, 2400 at 5° from the normal to the bc plane and over 12000 at 5° from c, with a harmonic mean of 200. Within the layers the mass runs from 69 mₑ along b to 2800 at 22° from the normal to the bc plane, with a harmonic mean of 130. Their band comes within 0.02 eV of that edge at the zone-boundary point k = (0.5, 0, 0), where the gap counts as direct. Their density-of-states mass, with all bands and valleys, is 27.3 mₑ. At the edge's own wavevector, the next band lies 0.04 eV higher. Among the states within 0.1 eV of the edge, that vertical distance falls to zero.", "HSE06 puts the conduction bottom near k = (0, 0.25, 0.5), so the electrons' masses may differ from these.", "HSE06 puts the valence top near k = (0, 0.25, 0.5), so the holes' masses may differ from these.", "The remaining notes are on the crystal's structure and ground state.", "The ground state's band edges weren't searched for again with spin–orbit coupling, so its gap with that may be too wide."], "on_the_method": {"known_error": "We have no test on bands as narrow as its electrons' and holes', whose masses depend strongly on the functional, and whose real carriers often hop as small polarons."}}, "run_times": {"this_property": ["r²SCAN+rVV10 single point with band energies, 6 runs (76 atoms, 12 k-points): from 14 s (bands at 2 k-points) to 3.4 min (bands at 320 k-points) on 16 vCPUs (AMD EPYC), summing to 11 min.", "BoltzTraP2, band interpolation and Boltzmann transport (76 atoms, 26 bands, 278 irreducible k-points): 5 s on 4 vCPUs (AMD EPYC).", "Together these used 2.8 vCPU-hours."]}}